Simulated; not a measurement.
{"formula": "GaSbO4", "space_group": "I4_1md", "property": "band gap under pressure", "method": {"name": "r²SCAN, from cells of slightly less and more volume with the shape and atoms relaxed, at 0 K", "program": "dft", "known_error": "In our tests of r²SCAN on nine mostly stiff crystals without moments, the gap's dE/d ln V was on average 1.0 eV from the measured one and its dE/dP 7 meV per GPa, though a soft crystal's error per GPa can be many times that."}, "notes": ["The slopes leave out spin–orbit coupling, which can change them.", "The remaining notes are on the crystal's structure and ground state.", "The gap in r²SCAN is typically 20 to 30% too narrow, by our tests."], "values": {"gap_slope_with_pressure_meV_per_GPa": 48.6, "gap_slope_with_log_volume_eV": -10.3, "least_direct_gap_slope_with_log_volume_eV": -10.3, "hydrostatic_bulk_modulus_GPa": 211}, "structure": {"cell": {"a": 6.509, "c": 6.091}, "sites": [["Ga", "4a", 0, 0, 0], ["Sb", "4a", 0, 0, 0.4858], ["O", "8b", 0, 0.1917, 0.7418], ["O", "8b", 0, 0.1976, 0.2445]], "relaxed_in": "r²SCAN", "starting_structure": "a calculated one from the Open Quantum Materials Database"}, "ground_state": {"method": "r²SCAN", "program": "dft", "energy_above_hull_meV_per_atom": 0, "band_gap_eV": 1.73, "band_gap_with_spin_orbit_eV": 1.73, "magnetic_order": "none"}, "notes_on_the_results": {"notes": ["With 2% less and more volume (steps of 0.02 in ln V), and the shape and atoms relaxed, the pressure changes by +4.45 and −4.00 GPa, which is a bulk modulus of 211 GPa. Each 1% of volume changes a by 0.41% and c by 0.19%.", "The r²SCAN gap changes by +210 meV when squeezed and by −200 meV when stretched, so dE/d ln V is −10.25 eV and dE/dP is 48.6 meV per GPa.", "The gap stays direct, so the least direct gap has nearly the same slope."]}, "run_times": {"this_property": ["r²SCAN relaxation in a fixed cell, 5 runs (12 atoms, 7×7×7 k-mesh): from 6 s (1 step) to 12 s (4 steps) on 16 vCPUs (AMD EPYC), summing to 47 s.", "r²SCAN single point with band energies, 3 runs (12 atoms, bands at 36 k-points): from 8 s (72 k-points) to 10 s (4×4×4 k-mesh) on 4 vCPUs (AMD EPYC), summing to 28 s.", "Together these used 14 vCPU-minutes."]}}